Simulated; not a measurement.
{"formula": "VSb", "space_group": "Pnma", "property": "band gap and magnetic moments under pressure", "method": {"name": "r²SCAN, from cells of slightly less and more volume with the shape and atoms relaxed, at 0 K", "program": "dft", "known_error": "In our tests of r²SCAN on nine mostly stiff crystals without moments, the gap's dE/d ln V was on average 1.0 eV from the measured one and its dE/dP 7 meV per GPa, though a soft crystal's error per GPa can be many times that, and those tests say nothing of a magnet's slopes."}, "notes": ["The slopes leave out spin–orbit coupling, which can change them.", "The remaining notes are on the crystal's structure and ground state.", "r²SCAN can choose the wrong magnetic order, or give one to a crystal that really has none."], "caution": "Some of these results are doubtful; see the notes after them.", "values": {"gap_slope_with_pressure_meV_per_GPa": -5.7, "gap_slope_with_log_volume_eV": 0.45, "least_direct_gap_slope_with_log_volume_eV": 0.2, "log_moment_slope_with_log_volume": 0.72, "hydrostatic_bulk_modulus_GPa": 78.5}, "structure": {"cell": {"a": 6.14, "b": 3.879, "c": 6.935}, "sites": [["V", "4c", 0.0034, 0.25, 0.204], ["Sb", "4c", 0.2042, 0.25, 0.5776]], "relaxed_in": "r²SCAN", "starting_structure": "a calculated one from the Open Quantum Materials Database"}, "ground_state": {"method": "r²SCAN", "program": "dft", "energy_above_hull_meV_per_atom": 10, "band_gap_eV": 0.4, "band_gap_with_spin_orbit_eV": 0.4, "magnetic_order": "antiferromagnetic"}, "notes_on_the_results": {"notes": ["With 2% less and more volume (steps of 0.02 in ln V), and the shape and atoms relaxed, in the same magnetic order, the pressure changes by +1.64 and −1.50 GPa, which is a bulk modulus of 78.5 GPa. Each 1% of volume changes a by 0.18%, b by 0.50% and c by 0.32%.", "The r²SCAN gap changes by −10 meV when squeezed and by +8 meV when stretched, so dE/d ln V is 0.45 eV and dE/dP is −5.7 meV per GPa.", "The least direct gap changes by −8 meV when squeezed and by 0 meV when stretched, so its dE/d ln V is 0.20 eV and its dE/dP is −2.5 meV per GPa. The two sides differ, so that slope is rough.", "The integral of the spin density's size, which is 1.31 μB per atom, changes by −1.50% when squeezed and by +1.38% when stretched, so d ln m/d ln V is 0.72.", "A slope of under 1 eV in the volume is within the method's error, so even its sign is unsure.", "The remaining notes are on the crystal's structure and ground state.", "The crystal lies 10 meV per atom above another structure of this formula, one from the Materials Project in space group Cmcm.", "In its magnetic order, a distortion strains the crystal by up to 0.6% and shifts atoms by up to 0.04 Å, which is averaged out in the structure that is given.", "Without a U, the gap in r²SCAN of a compound with moments on an open d shell can be several times too narrow."]}, "run_times": {"this_property": ["r²SCAN relaxation in a fixed cell, 7 runs (16 atoms, 120 k-points, spin-polarised): from 19 s (1 step) to 55 s (3 steps) on 16 vCPUs (Intel Xeon), summing to 4.4 min.", "r²SCAN single point with band energies, 3 runs (16 atoms, 120 k-points, spin-polarised): from 16 s (bands at 50 k-points) to 25 s (bands at 28 k-points) on 16 vCPUs, summing to 63 s.", "Together these used 88 vCPU-minutes."]}}